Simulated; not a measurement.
{"formula": "Mg6InGa6", "space_group": "Immm", "property": "relaxed structure and formation energy", "method": {"name": "r²SCAN", "program": "dft", "known_error": "On alloys and other crystals with few anions or none in our tests, it missed measured formation enthalpies by 0.05 eV per atom and volumes by 1.5% on average. Its competing phases and elements may have used any of our builds. Put on one zero, their energies agreed within 0.13 meV per atom in nine of ten, but about one magnetic run in fifty ended in another state."}, "notes": ["A learned potential took the relaxation's first steps, and DFT finished it. No distortion of lower symmetry was looked for, except any that an order of spins or orbitals brings, so the crystal may be unstable against one.", "The hull is built from a list of measured and predicted phases of these elements, in the same method. Most of those were relaxed by a learned potential and then loosely by DFT, which in a few left the potential's cell as it was.", "The states at the Fermi level are averaged over about 0.1 eV.", "A label such as Mg1 counts that element's sites, in the structure's order.", "The formation energy is relative to hcp Mg, tetragonal In and α-Ga.", "Our list of phases has no other structure of this formula, so none was compared."], "values": {"formation_energy_eV_per_atom": -0.063, "energy_above_hull_meV_per_atom": 103, "cohesive_energy_eV_per_atom": 2.35, "band_gap_eV": 0.0, "states_at_fermi_level_per_eV_per_atom": 0.39, "unenhanced_sommerfeld_coefficient_mJ_per_K2_per_mol_of_atoms": 0.93, "density_g_per_cm3": 4.35, "volume_Å3_per_atom": 19.94, "magnetic_order": "none", "dimensions_of_bonding": 3, "is_polar": false, "nearest_neighbours_Å": {"Ga–Ga": 2.76, "Mg–Ga": 2.9, "Mg–In": 3.23}, "neighbours": {"Mg1": "6 Ga (4 at 2.94 and 2 at 2.96 Å), 7 Mg (1 at 3.06, 2 at 3.18 and 4 at 3.49 Å) and 1 In at 3.26 Å", "Mg2": "6 Ga (4 at 2.90 and 2 at 2.91 Å), 5 Mg (2 at 3.18, 1 at 3.37 and 2 at 3.45 Å) and 2 In at 3.23 Å", "Mg3": "6 Ga (4 at 2.93 and 2 at 2.95 Å), 7 Mg (1 at 2.99, 2 at 3.45 and 4 at 3.49 Å) and 1 In at 3.41 Å", "In": "8 Mg (4 at 3.23, 2 at 3.26 and 2 at 3.41 Å)", "Ga1": "4 Ga at 2.77 Å and 6 Mg (2 at 2.91, 2 at 2.95 and 2 at 2.96 Å)", "Ga2": "4 Ga (2 at 2.76 and 2 at 2.77 Å) and 6 Mg (2 at 2.90, 2 at 2.93 and 2 at 2.94 Å)"}, "shortest_distances_of_other_pairs_Å": {"In–Ga": 3.64}, "lowest_mixture_of_other_formulas": [{"formula": "MgGa", "space_group": "Cmcm", "share_of_atoms": 0.769, "formation_energy_eV_per_atom": -0.173, "structure_is_by_analogy": true}, {"formula": "MgInGa", "space_group": "F-43m", "share_of_atoms": 0.231, "formation_energy_eV_per_atom": -0.144, "structure_is_from": "Alexandria"}], "energy_above_that_mixture_meV_per_atom": 103}, "structure": {"cell": {"a": 5.517, "b": 9.588, "c": 9.802}, "sites": [["Mg", "4g", 0, 0.3402, 0], ["Mg", "4h", 0, 0.3241, 0.5], ["Mg", "4i", 0, 0, 0.3476], ["In", "2a", 0, 0, 0], ["Ga", "4j", 0.5, 0, 0.2418], ["Ga", "8k", 0.25, 0.25, 0.25]], "relaxed_in": "r²SCAN", "before_relaxation": {"source": "a calculated one from the Alexandria database", "space_group": "Immm", "cell": {"a": 5.463, "b": 9.783, "c": 10.041}, "sites": [["Mg", "4g", 0, 0.3426, 0], ["Mg", "4h", 0, 0.3241, 0.5], ["Mg", "4i", 0, 0, 0.3511], ["In", "2a", 0, 0, 0], ["Ga", "4j", 0.5, 0, 0.2397], ["Ga", "8k", 0.25, 0.25, 0.25]]}}, "notes_on_the_results": {"notes": ["No moments survive from a start with parallel spins."]}, "run_times": {"relaxation_and_ground_state": ["The learned potential PET-MAD, first guess at the structure, which DFT may not use (13 atoms): 10 s on 4 vCPUs (Intel Xeon).", "r²SCAN single point, 2 runs (13 atoms): 9 s (144 k-points, light settings) and 15 s (32 k-points, spin-polarised) on 4 vCPUs (AMD EPYC).", "r²SCAN single point, 2 runs (13 atoms): 9 s (360 k-points) and 9 s (144 k-points, spin-polarised, light settings) on 16 vCPUs (AMD EPYC).", "r²SCAN relaxation, 2 runs (13 atoms): 16 s (160 k-points, 7 steps) and 35 s (360 k-points, 5 steps) on 16 vCPUs.", "r²SCAN single point with band energies (13 atoms, 160 k-points, bands at 136 k-points): 11 s on 16 vCPUs (AMD EPYC).", "Together these used 24 vCPU-minutes."]}}